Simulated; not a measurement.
{"material": "Nb(110) on LaAlO₃(10−14) (rhombohedral perovskite structure)", "family": "metal films on oxides and halides", "design": {"metal": "Nb(110)", "substrate": "LaAlO3(10-14)"}, "interface": "Nb(110) on LaAlO₃(10−14) (rhombohedral perovskite structure)", "metal_structure": "bcc", "model": "A clean film on a clean face, at 0 K. It is strained to a common cell with at least six of its atoms to a layer, and never to a smaller one or a multiple of that, even where the two lattices match, so it usually meets the face at many different sites. The work of adhesion is the work to part them, or twice the metal's surface energy if that is less. The contact angle follows from it by the Young–Dupré equation.", "method": "r²SCAN+rVV10 with PAW at 450 eV, in the DFT code. The learned potential PET-MAD searched for the face's reconstruction and the film's placing, and DFT relaxed the lowest that it found, with the ceramic's lower half held and the film's outer layers rigid. There is no dipole correction. Each material's crystal and surface energy, and an insulator's band edges, were calculated once beforehand, and aren't among this design's timed runs.", "check_against_measurements": {"summary": "The work of adhesion was compared with published wetting, mostly read at second hand (Harding 1970, Ogino 1973, Li 1992, Gladkikh 2015, and others). Nearly all is of liquid drops, whose works were divided by 0.78, the median ratio of the liquids' measured tensions to the calculated surface energies. On 46 pairs, changes were 0.73 J/m² off, against 0.84 for predicting none, but changes of substrate alone were no better than predicting none, and Fe, Co and Ni on silica came out about 1 J/m² too low. So the least change is supported only for a change of metal. A single contact angle, fitted to all pairs, does better, at 0.60. Pairs that reacted in the laboratory were left out, though some are allowed here, such as Ti on MgO. The angle was not scored, and the height and the barrier are unchecked. Three pairs that were found later, on Y₂O₃ and BaTiO₃, were missed by 0.4 to 0.6 J/m², and leave those figures nearly as they are. Only 16 of the listed crystals were compared, so the rest are unchecked, as are films of Sb, Bi and compounds.", "properties": {"work of adhesion": {"bar": "missed, with an error in a change of 0.73 J/m² where at most 0.45 was allowed, and 73% of signs right where 80% were needed", "least_change_taken_as_resolved": "0.8 J/m²"}}, "failed": {"a work of adhesion's change between two substrates": "an error in a change of 0.68 J/m², against a bar of 0.45 and 0.60 for predicting no change"}}, "work_of_adhesion_J_per_m2": 1.98, "work_to_part_J_per_m2": 1.98, "work_to_part_before_sides_relax_J_per_m2": 2.96, "work_to_part_by_PET_MAD_J_per_m2": 1.57, "given_back_as_sides_relax_J_per_m2": {"film": 0.17, "ceramic": 0.81}, "contact_angle_degrees": 102, "metal_surface_energy_J_per_m2": 2.48, "ceramic_surface_energy_mean_of_both_faces_J_per_m2": 1.85, "first_layer_above_highest_ceramic_atom_angstrom": 1.5, "first_layer_to_nearest_ceramic_atom": {"Nb–O": {"least_angstrom": 2.16, "mean_angstrom": 2.29, "film_atoms": 11, "film_atoms_near_the_least": 11, "near_means_within_angstrom": 0.35}, "Nb–La": {"least_angstrom": 3.05, "mean_angstrom": 3.48, "film_atoms": 11, "film_atoms_near_the_least": 5, "near_means_within_angstrom": 0.35}, "Nb–Al": {"least_angstrom": 2.99, "mean_angstrom": 3.43, "film_atoms": 11, "film_atoms_near_the_least": 6, "near_means_within_angstrom": 0.35}}, "in_the_top_angstrom_of_a_cell_of_the_bare_face": "4 O and 2 La", "area_angstrom2": 81.0, "film_principal_strains": [-0.0205, -0.0213], "angle_as_laid_between_film_shortest_in_plane_bond_and_face_shortest_repeat_degrees": 29.5, "k_mesh": [5, 2, 1], "electron_barrier_with_HSE06_edges_eV": 1.02, "ceramic_HSE06_gap_on_its_mesh_eV": 5.29, "barrier_range_over_the_middle_atoms_eV": 0.29, "barrier_definition": "The bulk's HSE06 conduction edge, lined up on the electrostatic potential at the slab's middle atoms, less the slab's r²SCAN+rVV10 Fermi level. The range is the span of those atoms' line-ups. That span is between single sites of a thin, relaxed slab, and isn't the mean's error. In 173 test designs the innermost atoms alone moved the mean by at most about 0.25 eV.", "bulk_HSE06_and_r2SCAN_edges_seconds_on_16_CPUs": 36, "crystals": ["LaAlO₃ is indexed in R-3c, with a = 5.353 Å, c = 13.077 Å, as DFT relaxed it. It started from the Crystallography Open Database's entry 1521190, which PET-MAD relaxed first."], "structure_relaxed_by_PET_MAD": {"cell_angstrom": [[-3.093, 4.37, 0.0], [-12.348, -8.739, 0.0], [0.0, 0.0, 30.051]], "elements": ["O", "O", "O", "O", "La", "La", "Al", "Al", "Al", "Al", "La", "La", "O", "O", "O", "O", "O", "O", "O", "O", "O", "O", "O", "O", "La", "La", "La", "La", "Al", "Al", "Al", "Al", "O", "O", "O", "O", "O", "O", "O", "O", "O", "O", "O", "O", "La", "La", "La", "La", "Al", "Al", "Al", "Al", "O", "O", "O", "O", "O", "O", "O", "O", "O", "O", "O", "O", "La", "La", "Al", "Al", "La", "La", "Al", "Al", "O", "O", "O", "O", "O", "O", "O", "O", "Nb", "Nb", "Nb", "Nb", "Nb", "Nb", "Nb", "Nb", "Nb", "Nb", "Nb", "Nb", "Nb", "Nb", "Nb", "Nb", "Nb", "Nb", "Nb", "Nb", "Nb", "Nb", "Nb", "Nb", "Nb", "Nb", "Nb", "Nb", "Nb", "Nb", "Nb", "Nb", "Nb", "Nb", "Nb", "Nb", "Nb", "Nb", "Nb", "Nb", "Nb", "Nb", "Nb", "Nb"], "positions_angstrom": [[-5.192, 0.827, 5.5], [-11.366, -3.542, 5.5], [-7.125, -2.988, 5.5], [-13.299, -7.357, 5.5], [-6.18, -1.087, 6.442], [-12.354, -5.456, 6.442], [-6.291, -4.184, 6.59], [-12.465, -8.553, 6.59], [-6.043, 2.012, 6.59], [-12.217, -2.358, 6.59], [-3.085, 1.086, 6.442], [-9.259, -3.283, 6.442], [-7.694, 1.06, 6.476], [-13.868, -3.309, 6.476], [-1.564, -1.055, 6.476], [-7.738, -5.425, 6.476], [-3.945, -1.035, 7.612], [-10.119, -5.405, 7.612], [-2.294, 3.178, 7.612], [-8.467, -1.192, 7.612], [-5.43, 1.244, 8.087], [-11.604, -3.126, 8.087], [-6.812, -3.35, 8.087], [-12.986, -7.72, 8.087], [-1.53, -1.082, 9.212], [-7.704, -5.452, 9.212], [-7.708, 1.101, 9.212], [-13.882, -3.268, 9.212], [-4.616, 0.005, 9.183], [-10.79, -4.365, 9.183], [-7.71, -2.17, 9.183], [-13.883, -6.54, 9.183], [-3.015, 1.014, 9.175], [-9.189, -3.355, 9.175], [-6.226, -0.996, 9.175], [-12.399, -5.365, 9.175], [-2.43, 3.291, 10.459], [-8.604, -1.079, 10.459], [-3.884, -1.201, 10.459], [-10.058, -5.57, 10.459], [-5.257, 1.106, 10.608], [-11.431, -3.263, 10.608], [-6.884, -3.141, 10.608], [-13.058, -7.511, 10.608], [-6.147, -1.073, 11.829], [-12.314, -5.446, 11.842], [-3.06, 1.138, 11.795], [-9.242, -3.279, 11.817], [-6.16, -4.362, 11.87], [-12.332, -8.722, 11.849], [-6.156, 2.212, 11.851], [-12.32, -2.174, 11.867], [-7.645, 1.017, 11.92], [-13.814, -3.348, 11.898], [-1.576, -0.988, 11.838], [-7.762, -5.358, 11.865], [-3.891, -0.952, 13.064], [-10.072, -5.428, 13.145], [-2.326, 3.202, 13.124], [-8.535, -1.238, 13.157], [-6.847, -3.332, 13.366], [-13.067, -7.675, 13.343], [-5.388, 1.266, 13.352], [-11.501, -3.168, 13.353], [-1.559, -1.004, 14.429], [-7.657, -5.475, 14.5], [-4.599, 0.029, 14.5], [-10.781, -4.426, 14.582], [-7.686, 1.163, 14.535], [-13.877, -3.302, 14.485], [-7.683, -2.149, 14.56], [-13.881, -6.483, 14.571], [-3.078, 1.153, 14.695], [-9.148, -3.426, 14.737], [-6.168, -1.013, 14.418], [-12.371, -5.409, 14.44], [-14.916, -5.272, 15.797], [-8.378, -1.008, 15.923], [-3.793, -1.206, 15.654], [-9.83, -5.824, 15.799], [-14.324, -1.8, 17.486], [-11.811, -2.885, 17.333], [-12.405, 0.241, 17.131], [-16.098, -3.996, 17.329], [-13.591, -5.06, 17.506], [-18.11, -6.19, 17.368], [-15.498, -7.179, 17.007], [-20.135, -8.109, 17.54], [-20.57, -4.924, 17.302], [-22.206, -9.78, 17.575], [-22.643, -6.678, 17.41], [-14.544, -0.284, 19.79], [-12.055, -1.486, 19.783], [-9.515, -2.703, 19.775], [-16.509, -2.349, 19.776], [-13.982, -3.489, 19.817], [-18.398, -4.356, 19.685], [-15.902, -5.537, 19.717], [-20.343, -6.308, 19.779], [-17.818, -7.553, 19.778], [-22.413, -8.253, 19.839], [-19.843, -9.493, 19.8], [-14.242, -1.925, 22.22], [-11.714, -3.117, 22.22], [-12.278, 0.061, 22.22], [-16.206, -3.911, 22.22], [-13.678, -5.103, 22.22], [-18.17, -5.898, 22.22], [-15.642, -7.089, 22.22], [-20.134, -7.884, 22.22], [-20.698, -4.706, 22.22], [-22.098, -9.87, 22.22], [-22.662, -6.692, 22.22], [-14.524, -0.336, 24.55], [-11.996, -1.528, 24.55], [-9.468, -2.72, 24.55], [-16.488, -2.322, 24.55], [-13.96, -3.514, 24.55], [-18.452, -4.309, 24.55], [-15.924, -5.5, 24.55], [-20.416, -6.295, 24.55], [-17.888, -7.486, 24.55], [-22.38, -8.281, 24.55], [-19.852, -9.473, 24.55]]}, "structure_relaxed_by_DFT": {"cell_angstrom": [[-3.093, 4.37, 0.0], [-12.348, -8.739, 0.0], [0.0, 0.0, 30.051]], "elements": ["O", "O", "O", "O", "La", "La", "Al", "Al", "Al", "Al", "La", "La", "O", "O", "O", "O", "O", "O", "O", "O", "O", "O", "O", "O", "La", "La", "La", "La", "Al", "Al", "Al", "Al", "O", "O", "O", "O", "O", "O", "O", "O", "O", "O", "O", "O", "La", "La", "La", "La", "Al", "Al", "Al", "Al", "O", "O", "O", "O", "O", "O", "O", "O", "O", "O", "O", "O", "La", "La", "Al", "Al", "La", "La", "Al", "Al", "O", "O", "O", "O", "O", "O", "O", "O", "Nb", "Nb", "Nb", "Nb", "Nb", "Nb", "Nb", "Nb", "Nb", "Nb", "Nb", "Nb", "Nb", "Nb", "Nb", "Nb", "Nb", "Nb", "Nb", "Nb", "Nb", "Nb", "Nb", "Nb", "Nb", "Nb", "Nb", "Nb", "Nb", "Nb", "Nb", "Nb", "Nb", "Nb", "Nb", "Nb", "Nb", "Nb", "Nb", "Nb", "Nb", "Nb", "Nb", "Nb"], "positions_angstrom": [[-5.192, 0.827, 5.5], [-11.366, -3.542, 5.5], [-7.125, -2.988, 5.5], [-13.299, -7.357, 5.5], [-6.18, -1.087, 6.442], [-12.354, -5.456, 6.442], [-6.291, -4.184, 6.59], [-12.465, -8.553, 6.59], [-6.043, 2.012, 6.59], [-12.217, -2.358, 6.59], [-3.085, 1.086, 6.442], [-9.259, -3.283, 6.442], [-7.694, 1.06, 6.476], [-13.868, -3.309, 6.476], [-1.564, -1.055, 6.476], [-7.738, -5.425, 6.476], [-3.945, -1.035, 7.612], [-10.119, -5.405, 7.612], [-2.294, 3.178, 7.612], [-8.467, -1.192, 7.612], [-5.43, 1.244, 8.087], [-11.604, -3.126, 8.087], [-6.812, -3.35, 8.087], [-12.986, -7.72, 8.087], [-1.53, -1.082, 9.212], [-7.704, -5.452, 9.212], [-7.708, 1.101, 9.212], [-13.882, -3.268, 9.212], [-4.616, 0.005, 9.183], [-10.79, -4.365, 9.183], [-7.71, -2.17, 9.183], [-13.883, -6.54, 9.183], [-3.015, 1.014, 9.175], [-9.189, -3.355, 9.175], [-6.226, -0.996, 9.175], [-12.399, -5.365, 9.175], [-2.43, 3.291, 10.459], [-8.604, -1.079, 10.459], [-3.884, -1.201, 10.459], [-10.058, -5.57, 10.459], [-5.257, 1.106, 10.608], [-11.431, -3.263, 10.608], [-6.884, -3.141, 10.608], [-13.058, -7.511, 10.608], [-6.152, -1.075, 11.84], [-12.319, -5.446, 11.874], [-3.059, 1.134, 11.835], [-9.252, -3.284, 11.873], [-6.162, -4.353, 11.868], [-12.334, -8.719, 11.861], [-6.148, 2.212, 11.853], [-12.328, -2.178, 11.873], [-7.631, 1.016, 11.88], [-13.814, -3.358, 11.863], [-1.581, -0.978, 11.817], [-7.775, -5.347, 11.851], [-3.896, -0.973, 13.056], [-10.105, -5.44, 13.138], [-2.317, 3.197, 13.112], [-8.524, -1.203, 13.12], [-6.811, -3.315, 13.342], [-13.048, -7.68, 13.341], [-5.378, 1.275, 13.333], [-11.536, -3.165, 13.336], [-1.568, -1.011, 14.486], [-7.671, -5.482, 14.514], [-4.597, 0.011, 14.463], [-10.765, -4.415, 14.599], [-7.68, 1.138, 14.516], [-13.87, -3.286, 14.512], [-7.699, -2.128, 14.488], [-13.912, -6.478, 14.552], [-3.077, 1.127, 14.623], [-9.142, -3.383, 14.54], [-6.188, -0.991, 14.357], [-12.381, -5.407, 14.466], [-14.9, -5.309, 15.794], [-8.35, -1.06, 15.905], [-3.85, -1.167, 15.68], [-9.839, -5.753, 15.81], [-14.287, -1.832, 17.511], [-11.79, -2.905, 17.393], [-12.414, 0.211, 17.3], [-16.066, -4.022, 17.389], [-13.569, -5.077, 17.485], [-18.147, -6.171, 17.406], [-15.468, -7.187, 17.128], [-20.14, -8.04, 17.536], [-20.609, -4.88, 17.353], [-22.151, -9.749, 17.542], [-22.655, -6.693, 17.432], [-14.536, -0.3, 19.824], [-12.037, -1.478, 19.812], [-9.501, -2.694, 19.824], [-16.49, -2.358, 19.799], [-13.97, -3.507, 19.829], [-18.397, -4.358, 19.734], [-15.884, -5.558, 19.757], [-20.362, -6.311, 19.814], [-17.824, -7.544, 19.813], [-22.404, -8.251, 19.848], [-19.854, -9.471, 19.822], [-14.238, -1.928, 22.204], [-11.71, -3.12, 22.204], [-12.274, 0.058, 22.204], [-16.202, -3.914, 22.204], [-13.674, -5.106, 22.204], [-18.166, -5.901, 22.204], [-15.637, -7.092, 22.204], [-20.13, -7.887, 22.204], [-20.694, -4.709, 22.204], [-22.093, -9.873, 22.204], [-22.658, -6.695, 22.204], [-14.52, -0.339, 24.535], [-11.992, -1.531, 24.535], [-9.464, -2.723, 24.535], [-16.484, -2.326, 24.535], [-13.956, -3.517, 24.535], [-18.448, -4.312, 24.535], [-15.92, -5.503, 24.535], [-20.412, -6.298, 24.535], [-17.884, -7.49, 24.535], [-22.376, -8.284, 24.535], [-19.847, -9.476, 24.535]]}, "notes_on_the_results": {"warnings": ["The ceramic's top, from which the height is taken, is at its highest O, and 0.34 Å above the bare face's. Of the atoms in its outer 1 Å, 4 of 8 O have risen by 0.11 to 0.34 Å, 1 of 1 Al has risen by 0.12 Å, 2 of 8 O have sunk by 0.12 to 0.23 Å and 4 of 4 La have sunk by 0.11 to 0.14 Å. The rest have kept their heights within 0.1 Å."]}, "run_times": ["search of a film's placings with PET-MAD (124 atoms): 111 s on 16 vCPUs (AMD EPYC).", "r²SCAN+rVV10 relaxation of a slab, 5 runs (44 to 124 atoms): 38 to 519 s each on 16 vCPUs (AMD EPYC, Intel Xeon).", "r²SCAN+rVV10 levels of a slab (124 atoms): 95 s on 16 vCPUs (AMD EPYC)."]}